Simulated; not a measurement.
{"formula": "Sr3MgPdO6", "space_group": "R-3c", "property": "electric field gradients and quadrupole couplings", "method": {"name": "r²SCAN", "program": "dft", "known_error": "In our tests on 74 crystals, 83 quadrupole couplings of various elements lay typically 10% from the measured ones, and within 25% four times in five, though small ones can be far off."}, "notes": ["The gradients are for atoms at rest. Vzz is the tensor's principal value of largest size. A coupling is the size of eQVzz/h, for the isotope's tabulated quadrupole moment Q (Stone, IAEA, INDC(NDS)-0833, 2021).", "The remaining notes are on the crystal's structure and ground state.", "In our tests on compounds of Rh, Ir, Pd, Pt or Au with oxygen or a halogen, the gap in r²SCAN was typically 30 to 50% narrower than HSE06's, which may itself be too wide."], "structure": {"cell": {"a": 9.635, "c": 11.014}, "sites": [["Sr", "18e", 0.3667, 0, 0.25], ["Mg", "6a", 0, 0, 0.25], ["Pd", "6b", 0, 0, 0], ["O", "36f", 0.0218, 0.1726, 0.3851]], "relaxed_in": "r²SCAN", "starting_structure": "a guess, made by putting other elements into another crystal's structure, and relaxing or resizing it with learned potentials"}, "values": {"sites": {"Sr": {"Vzz_1e21_V_per_m2": 4.35, "asymmetry": 0.43, "isotope": "87Sr", "quadrupole_coupling_size_MHz": 32.0, "highest_NQR_line_MHz": 5.26}, "Mg": {"Vzz_1e21_V_per_m2": -1.25, "asymmetry": 0.0, "Vzz_axis": "along c", "isotope": "25Mg", "quadrupole_coupling_size_MHz": 6.03, "highest_NQR_line_MHz": 1.81}, "Pd": {"Vzz_1e21_V_per_m2": null}, "O": {"Vzz_1e21_V_per_m2": 11.3, "asymmetry": 0.13, "isotope": "17O", "quadrupole_coupling_size_MHz": 6.98, "highest_NQR_line_MHz": 2.09}}}, "ground_state": {"method": "r²SCAN", "program": "dft", "energy_above_hull_meV_per_atom": 0, "magnetic_order": "none"}, "notes_on_the_results": {"notes": ["In 10²¹ V/m², Vzz comes out as +0.49 (asymmetry 0.00) at Pd. That isn't given as a value, since it's what is left of large parts that cancel, on which our codes have disagreed."]}, "run_times": {"this_property": ["r²SCAN single point with electric field gradients (22 atoms, 128 k-points): 13 s on 4 vCPUs (AMD EPYC)."]}}